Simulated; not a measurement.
{"formula": "Ba8IrPt2In", "space_group": "P2/m", "property": "electric field gradients and quadrupole couplings", "method": {"name": "r²SCAN", "program": "dft", "known_error": "These runs use the DFT code's usual PAW data, as the ground state did."}, "notes": ["The gradients are for atoms at rest. Vzz is the tensor's principal value of largest size. A coupling is the size of eQVzz/h, for the isotope's tabulated quadrupole moment Q (Stone, IAEA, INDC(NDS)-0833, 2021). A site's number counts its element's sites in the structure's order.", "Spin–orbit coupling is left out, which can move the gradients at and beside Ir, Pt and In. In our tests it moved some heavy elements' by next to nothing, and Bi's in Bi₂Se₃ by over half.", "At Ba1, Ba2, Ba3, Pt and In, a coarser mesh of k-points may change the gradient by up to a quarter, or by 0.04 × 10²¹ V/m² where it is small.", "We haven't compared a gradient at Pt with measurement, so the known error doesn't cover it.", "The gradients are those of the magnetic state, whose order, uneven filling of the orbitals or slight distortion can give a site a gradient or an asymmetry that the structure's symmetry forbids. Where it makes a site's atoms differ, the largest is given. An NQR line leaves out the hyperfine field of that order, which would split it."], "caution": "Some of these results are doubtful; see the notes after them.", "structure": {"cell": {"a": 7.549, "b": 9.703, "c": 7.599, "beta": 91.22}, "sites": [["Ba", "2m", 0.2833, 0, 0.6968], ["Ba", "2n", 0.3066, 0.5, 0.6667], ["Ba", "4o", 0.2128, 0.2206, 0.1908], ["Ir", "1a", 0, 0, 0], ["Pt", "2l", 0.5, 0.244, 0.5], ["In", "1b", 0, 0.5, 0]], "relaxed_in": "r²SCAN", "starting_structure": "a calculated one from the Alexandria database"}, "values": {"sites": {"Ba1": {"Vzz_1e21_V_per_m2": 6.89, "asymmetry": 0.74, "isotope": "137Ba", "quadrupole_coupling_size_MHz": 39.3, "highest_NQR_line_MHz": 21.4}, "Ba2": {"Vzz_1e21_V_per_m2": 8.75, "asymmetry": 0.14, "isotope": "137Ba", "quadrupole_coupling_size_MHz": 49.9, "highest_NQR_line_MHz": 25.0}, "Ba3": {"Vzz_1e21_V_per_m2": -6.61, "asymmetry": 0.83, "isotope": "137Ba", "quadrupole_coupling_size_MHz": 37.7, "highest_NQR_line_MHz": 20.9}, "Ir": {"Vzz_1e21_V_per_m2": -4.56, "asymmetry": 0.87, "Vzz_axis": "towards a neighbouring Ba", "isotope": "191Ir", "quadrupole_coupling_size_MHz": 90.0, "highest_NQR_line_MHz": 50.3}, "Pt": {"Vzz_1e21_V_per_m2": -6.94, "asymmetry": 0.56}, "In": {"Vzz_1e21_V_per_m2": 6.12, "asymmetry": 0.54, "isotope": "115In", "quadrupole_coupling_size_MHz": 114, "highest_NQR_line_MHz": 18.6}}}, "ground_state": {"method": "r²SCAN", "program": "dft", "energy_above_hull_meV_per_atom": 68, "magnetic_order": "ferromagnetic", "kind_of_order_is_decided_in_this_method": false}, "notes_on_the_results": {"notes": ["The gradient at Pt is what is left of large parts that cancel.", "The gradient at Ir is less sure than the known error says.", "Where the asymmetry is near 1, Vzz's sign and axis say little.", "The remaining notes are on the crystal's structure and ground state.", "The magnetic order is undecided, since no order with opposed spins was tried. DFT often gives a metal weak moments that the real one lacks, so this one's may not be real."]}, "run_times": {"this_property": ["r²SCAN single point with electric field gradients (12 atoms, 360 k-points, spin-polarised): 7.2 min on 16 vCPUs (Intel Xeon).", "r²SCAN single point with electric field gradients on a coarser k-mesh as a check (12 atoms, 160 k-points, spin-polarised): 2.1 min on 16 vCPUs (Intel Xeon).", "Together these used 2.5 vCPU-hours."]}}